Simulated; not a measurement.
{"formula": "TlV5Se8", "space_group": "Cm", "property": "electric field gradients and quadrupole couplings", "method": {"name": "r²SCAN", "program": "dft", "known_error": "In our tests on 74 crystals, none a known magnet or with a U, 83 quadrupole couplings lay typically 10% from the measured ones, but small ones can be far off, and in four salts with nearly degenerate d orbitals Fe's Mössbauer splittings were mostly 1.6 to 3 times too large."}, "notes": ["The gradients are for atoms at rest. Vzz is the tensor's principal value of largest size. A coupling is the size of eQVzz/h, for the isotope's tabulated quadrupole moment Q (Stone, IAEA, INDC(NDS)-0833, 2021). A site's number counts its element's sites in the structure's order.", "Spin–orbit coupling is left out, which can move the gradients at and beside Tl. In our tests it moved some heavy elements' by next to nothing, and Bi's in Bi₂Se₃ by over half.", "We haven't compared a gradient at Tl with measurement, so the known error doesn't cover it.", "The gradients are those of the magnetic state, whose order, uneven filling of the orbitals or slight distortion can give a site a gradient or an asymmetry that the structure's symmetry forbids. Where it makes a site's atoms differ, the largest is given. An NQR line leaves out the hyperfine field of that order, which would split it.", "The remaining notes are on the crystal's structure and ground state.", "r²SCAN can choose the wrong magnetic order, or give one to a crystal that really has none."], "caution": "Some of these results are doubtful; see the notes after them.", "values": {"sites": {"Tl": {"Vzz_1e21_V_per_m2": -7.06, "asymmetry": 0.54}, "V1": {"Vzz_1e21_V_per_m2": -5.93, "asymmetry": 0.49, "Vzz_axis": "at 26° to its shortest bond (to Se)", "isotope": "51V", "quadrupole_coupling_size_MHz": 7.46, "highest_NQR_line_MHz": 1.56}, "V2": {"Vzz_1e21_V_per_m2": 2.43, "asymmetry": 0.2, "Vzz_axis": "at 29° to its shortest bond (to Se)", "isotope": "51V", "quadrupole_coupling_size_MHz": 3.05, "highest_NQR_line_MHz": 0.652}, "V3": {"Vzz_1e21_V_per_m2": 2.16, "asymmetry": 0.48, "Vzz_axis": "towards a neighbouring Se", "isotope": "51V", "quadrupole_coupling_size_MHz": 2.72, "highest_NQR_line_MHz": 0.568}, "V4": {"Vzz_1e21_V_per_m2": 3.44, "asymmetry": 0.39, "Vzz_axis": "at 21° to its shortest bond (to Se)", "isotope": "51V", "quadrupole_coupling_size_MHz": 4.33, "highest_NQR_line_MHz": 0.913}, "V5": {"Vzz_1e21_V_per_m2": 2.53, "asymmetry": 0.54, "Vzz_axis": "towards a neighbouring Se", "isotope": "51V", "quadrupole_coupling_size_MHz": 3.18, "highest_NQR_line_MHz": 0.661}, "Se1": {"Vzz_1e21_V_per_m2": 8.55, "asymmetry": 0.24}, "Se2": {"Vzz_1e21_V_per_m2": -4.36, "asymmetry": 0.86}, "Se3": {"Vzz_1e21_V_per_m2": -5.85, "asymmetry": 0.15}, "Se4": {"Vzz_1e21_V_per_m2": -3.71, "asymmetry": 0.38}, "Se5": {"Vzz_1e21_V_per_m2": -2.21, "asymmetry": 0.3}, "Se6": {"Vzz_1e21_V_per_m2": -4.57, "asymmetry": 0.11}, "Se7": {"Vzz_1e21_V_per_m2": -4.62, "asymmetry": 0.47}, "Se8": {"Vzz_1e21_V_per_m2": 6.11, "asymmetry": 0.67}}}, "structure": {"cell": {"a": 18.847, "b": 3.663, "c": 8.948, "beta": 105.18}, "sites": [["Tl", "2a", 0, 0, 0], ["V", "2a", 0.1489, 0, 0.4674], ["V", "2a", 0.2003, 0, 0.8307], ["V", "2a", 0.4818, 0, 0.4924], ["V", "2a", 0.7762, 0, 0.1293], ["V", "2a", 0.8431, 0, 0.5043], ["Se", "2a", 0.0646, 0, 0.6443], ["Se", "2a", 0.2543, 0, 0.3269], ["Se", "2a", 0.3263, 0, 0.9931], ["Se", "2a", 0.4067, 0, 0.6799], ["Se", "2a", 0.5727, 0, 0.3102], ["Se", "2a", 0.6512, 0, 0.9732], ["Se", "2a", 0.7325, 0, 0.6436], ["Se", "2a", 0.9154, 0, 0.3141]], "relaxed_in": "r²SCAN", "starting_structure": "a measured one from the Crystallography Open Database"}, "ground_state": {"method": "r²SCAN", "program": "dft", "energy_above_hull_meV_per_atom": 4, "magnetic_order": "ferromagnetic", "kind_of_order_is_decided_in_this_method": false}, "notes_on_the_results": {"notes": ["By Löwdin's projections, V1's d orbitals hold 3.68 electrons, and dxy + dx²−y² − (dxz + dyz)/2 − dz² is −0.39, with z along the axis of Vzz; V4's d orbitals hold 3.73 electrons, and dxy + dx²−y² − (dxz + dyz)/2 − dz² is +0.23, with z along the axis of Vzz; V5's d orbitals hold 3.74 electrons, and dxy + dx²−y² − (dxz + dyz)/2 − dz² is +0.18, with z along the axis of Vzz. These counts move charge from anions to cations, so they compare only between sites with like neighbours, and to about 0.03 electron. A positive imbalance makes Vzz more positive, but uneven p orbitals, which aren't counted, often outweigh it.", "Where the asymmetry is near 1, Vzz's sign and axis say little.", "The remaining notes are on the crystal's structure and ground state.", "Its volume ends 8% larger than in the measured structure from which it began, which is beyond the usual error.", "The crystal's relaxation began in space group C2/m with 14 atoms in the primitive cell, and didn't keep that symmetry.", "The magnetic order is undecided, since an order that lay near or below parallel spins in rougher runs has no final run on this structure.", "Calculated moments can open a gap as narrow as this crystal's in one that is really a metal, as r²SCAN's do in TaSe₂, though a real gap may also be wider."]}, "run_times": {"this_property": ["r²SCAN single point with electric field gradients (14 atoms, 432 k-points, spin-polarised): 2.9 min on 16 vCPUs (AMD EPYC).", "r²SCAN single point (14 atoms, 432 k-points, spin-polarised): 2.9 min on 16 vCPUs (AMD EPYC).", "Together these used 93 vCPU-minutes."]}}